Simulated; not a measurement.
{"formula": "(NH4)2ReF6", "space_group": "P-3m1", "property": "orbital make-up of the electronic states", "method": {"name": "r²SCAN+rVV10, with Löwdin's projections of the states", "program": "our DFT code", "known_error": "In our tests on 61 crystals, our DFT code and VASP agreed within 0.05 eV on a centre and 1 point on a share nine times in ten, but another choice of orbitals often changes a share by 10 to 60% of itself, and typically moves a centre by 0.1 eV, or by 0.3 for an early metal's d and 0.7 for a metal's p."}, "notes": ["Our DFT code projects the states on free atoms' orbitals, made orthogonal by Löwdin's method, and our own script averages over energy, so counts and shares are approximate.", "A shell's centre is the mean energy of the middle 80% of its filled states, over all its element's atoms, and its marks are the means around their 10% and 90% points. Its count includes its share of the bonds, so a formally empty shell has one too.", "What a shell has below the lowest energy that is counted, as in the 2s bands of N, O and F, is left out, so its count can be short.", "Energies are from the valence-band top, and states are counted down to −12 eV. A shell may have gaps between its marks, so its centre is a mean and needn't be a level. Weight in a distant band can pull a mark far out, and the centre too.", "The shares of the highest filled and the lowest empty state are means over any states that are degenerate with them. Those within 0.3 eV can differ, since a flatter band nearby can outweigh that state.", "The rest of the states lies in shells that aren't named, such as most elements' outer s, or in no orbital, as between the atoms. Most metals' empty p shells aren't projected on, so their neighbours' counts and shares take in part of that weight.", "These states are calculated without spin–orbit coupling, which would split Re 5d.", "The remaining notes are on the crystal's structure and ground state.", "Without a U, the gap in r²SCAN+rVV10 of a compound with moments on an open d shell can be several times too narrow.", "With spin–orbit coupling a gap in r²SCAN+rVV10 is usually too narrow, so it needn't be nearer the real one than the gap without.", "The magnetic orders were compared without spin–orbit coupling, which is strong on Re, and can change which is lowest.", "r²SCAN+rVV10 can choose the wrong magnetic order, or give one to a crystal that really has none."], "values": {"filled_shells": {"N 2p": {"electrons_per_atom": 4.2, "centre_eV": -8.91, "lower_mark_eV": -9.2, "upper_mark_eV": -7.2}, "H 1s": {"electrons_per_atom": 0.4, "centre_eV": -8.97, "lower_mark_eV": -9.2, "upper_mark_eV": -8.3}, "Re 5d": {"electrons_per_atom": 4.4, "centre_eV": -3.43, "lower_mark_eV": -7.0, "upper_mark_eV": 0.0}, "F 2p": {"electrons_per_atom": 5.6, "centre_eV": -5.03, "lower_mark_eV": -6.8, "upper_mark_eV": -4.0}}, "shares_within_0.3_eV_of_the_valence_band_top_percent": {"Re 5d": 68, "F 2p": 29, "the rest": 2}, "shares_within_0.3_eV_of_the_conduction_band_bottom_percent": {"Re 5d": 81, "F 2p": 17, "H 1s": 1, "the rest": 1}, "shares_of_the_highest_filled_state_percent": {"Re 5d": 68, "F 2p": 30, "the rest": 1}, "shares_of_the_lowest_empty_state_percent": {"Re 5d": 81, "F 2p": 16, "H 1s": 1, "the rest": 2}}, "structure": {"cell": {"a": 5.946, "c": 4.62}, "sites": [["N", "2d", "1/3", "2/3", 0.2961], ["H", "2d", "1/3", "2/3", 0.0746], ["H", "6i", 0.2403, 0.7597, 0.374], ["Re", "1a", 0, 0, 0], ["F", "6i", 0.1586, 0.8414, 0.7654]], "relaxed_in": "r²SCAN+rVV10", "starting_structure": "a calculated one from the Open Quantum Materials Database"}, "ground_state": {"method": "r²SCAN+rVV10", "program": "our DFT code", "energy_above_hull_meV_per_atom": 0, "magnetic_order": "antiferromagnetic"}, "run_times": {"this_property": ["Our DFT code, r²SCAN+rVV10 single point with density of states (34 atoms, 5×5×5 k-mesh, 11×11×11 k-mesh for the density of states, spin-polarised): 5.1 min on 16 vCPUs (Intel Xeon)."]}}